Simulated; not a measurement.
{"fragment": "Ti(C2H5)Cl3", "formula": "TiC2H5Cl3", "face": "Al₃Ti(110)", "about": "Part of a network of reactions for the thermal atomic layer deposition of Al3Ti on itself. The slab was cut from the crystal at rev-vdW-DF2's lattice (a = 3.833, c = 8.610 Å), and is 8.1 Å thick, with its lowest 57% of atoms held and Al outermost. In rev-vdW-DF2 it had the lowest surface energy of 23 endings of 9 low-index faces that aren't polar, each in its smallest cell, at chemical potentials midway between those of the film's equilibria with its two neighbouring solids. In rev-vdW-DF2's tests of this slab with Cl, CO and an adatom, a finer k-mesh than the energies' moved an energy of adsorption by up to 0.03 eV (1.9%), a wider cell (where the site was the same) by 0.007 eV (0.5%), and more held layers by 0.07 eV (4.5%), where the percentages are of those energies' mean size.", "method": "Plane-wave PAW DFT. rev-vdW-DF2 made the structures and vibrations, from starts that learned potentials proposed, and r²SCAN+rVV10, optB88-vdW and RPBE are single points on those structures. optB88-vdW is close kin to rev-vdW-DF2, so their agreement shows little, and RPBE has no dispersion, so it binds large fragments too weakly. A star marks what is adsorbed. Each fragment is alone in its cell on a clean face, where a film that grows is crowded and rough. Energies are electronic, with no zero-point energy unless they say so. The slab is Al66Ti18, with its lowest 48 atoms held, in a cell of 1.40 nm² by 25 Å, with a dipole correction. Its k-mesh is 2×2 shifted for structures and 3×3 shifted for energies, which are extrapolated from a Gaussian smearing of 0.2 eV. Each energy had a search for lower electronic states. rev-vdW-DF2's also tested for a magnet, and the other methods have spin only where it found one. Free molecules and solids were relaxed in rev-vdW-DF2 too, in cells and meshes of their own, and each method has one cutoff for them and the slab. Atoms count as bonded within 1.22 times the sum of their covalent radii plus 0.1 Å, and hollows of different stacking aren't told apart. Wavenumbers are with the slab held still, so by the reduced mass the stretch of a bond to one of its atoms is too low, by up to about half where that atom is much the lighter.", "search": "The learned potential PET-MAD relaxed 112 starts, which were made by docking it at random sites. It then tried 96 changes to the lowest. Another learned potential relaxed 144 more starts. DFT relaxed 3 of the proposed structures.", "known_errors": ["Against 9 binding energies of H, O and small molecules on Ru, Rh and Ir, derived from measurements, the mean absolute error was 0.33 eV (29% of the mean size) in rev-vdW-DF2, 0.49 (43%) in r²SCAN+rVV10, 0.33 (29%) in optB88-vdW and 0.29 (25%) in RPBE. In rev-vdW-DF2, all of them were too strong. RPBE's error is mostly that of NH₃ and two alkanes, which it binds too weakly or not at all. In rev-vdW-DF2, 7 differences between them of over 0.2 eV (0.61 on average) were 25% off, and 100% had the right sign. So rev-vdW-DF2 missed our pass mark (0.2 eV and 25%, with differences under 50% off and 85% right in sign). Trends between faces are barely tested. No measured case had a halogen, a precursor or a large ligand, or was on Mo or a compound.", "In all 26 whole reactions that were checked against tabulated enthalpies (of metal halides, carbonyls and RuO₄), all four methods put the way from the gaseous precursor to the film too far uphill, by a mean 1.6 to 1.9 eV a molecule (47% to 57% of the mean size). Their spread doesn't show this error, and how it's shared among the steps is unknown.", "A random 75 early fragments were searched again, about three times as hard and from another seed. In rev-vdW-DF2 that found a state over 0.1 eV lower (3% of a mean formation energy) in 6 of them, by at most 0.8 eV. The larger ones among them had had about 50 to 65 starts on PET-MAD, where later ones have 112."], "first_starts_that_became_something_else_on_PET-MAD": {"TiCl3* + C2H5*": 1}, "formation_energy_eV": {"reaction": "Ti(solid) + 2 CH4(g) + 3 HCl(g) → Ti(C2H5)Cl3* + 3 H2(g)", "rev-vdW-DF2": -4.48, "r²SCAN+rVV10": -4.68, "optB88-vdW": -4.74, "RPBE": -2.72, "range": "2.02 eV, 49% of their mean size (0.26 eV without RPBE)", "signs": "agree"}, "in_rev-vdW-DF2": {"bonded": "Ti to 4 Al and 1 Ti; C to 1 Al; Cl to 1 Al (×3)", "bonds_to_the_slab_Å": {"Ti1–Ti(s)": [2.74], "Ti1–Al(s)": [2.77, 2.93, 3.0, 3.01], "C2–Al(s)": [2.16], "Cl9–Al(s)": [2.37], "Cl10–Al(s)": [2.34], "Cl11–Al(s)": [2.38]}, "own_bonds_Å": {"Ti1–C2": 2.39, "Ti1–H3": 2.09, "C2–C5": 1.54, "Ti1–Cl9": 2.43, "Ti1–Cl10": 2.47, "Ti1–Cl11": 2.43}, "bader_charge_e": -1.74, "bader_charges_e": {"Ti1": 1.21, "C2": -0.65, "C5": 0.01, "Cl9": -0.75, "Cl10": -0.77, "Cl11": -0.76}, "work_function_eV": {"clean": 4.3, "with_it": 4.37}, "d_band_centre_of_the_bonded_atoms_when_clean_eV": 1.23, "largest_move_of_a_slab_atom_Å": 0.17, "poses_and_their_eV_above_it_on_the_structures_mesh": [["Ti to 4 Al and 1 Ti; C to 1 Al; Cl to 1 Al (×3)", 0.0], ["Ti to 4 Al and 1 Ti; C to 1 Al; Cl to 1 Al (×3)", 0.05], ["Ti to 4 Al and 1 Ti; C to 1 Al; Cl to 1 Al (×3)", 0.14]], "structure_Å": "Ti1 0.00 0.00 1.51; C2 -1.49 -1.70 2.29; H3 -0.95 -1.06 3.04; H4 -2.54 -1.34 2.37; C5 -1.38 -3.14 2.83; H6 -1.65 -3.18 3.89; H7 -2.05 -3.82 2.28; H8 -0.35 -3.53 2.72; Cl9 1.65 -1.57 2.34; Cl10 1.54 1.73 2.37; Cl11 -1.72 1.53 2.30; Ti(s) 0.04 0.09 -1.23; Al(s) -1.35 -2.01 0.16; Al(s) 1.42 2.24 0.09; Al(s) 1.45 -2.08 0.04; Al(s) -1.36 2.24 0.05"}, "run_times": ["a search for a fragment's poses with the learned potential PET-MAD (95 atoms): 741 s on 16 vCPUs (AMD EPYC).", "relaxations with a learned potential, and not DFT (95 atoms): 38 s on one shared H100.", "rev-vdW-DF2 relaxation of a slab, 4 runs (84 to 95 atoms): 22 to 204 s each on 16 vCPUs (AMD EPYC, Intel Xeon).", "rev-vdW-DF2 single point on a slab, with a search for lower electronic states, 3 runs (84 to 95 atoms): 16 to 228 s each on 16 vCPUs (AMD EPYC).", "r²SCAN+rVV10 single point on a slab, with a search for lower electronic states, 2 runs (84 to 95 atoms): 87 to 114 s each on 16 vCPUs (AMD EPYC).", "optB88-vdW single point on a slab, with a search for lower electronic states, 2 runs (84 to 95 atoms): 23 to 100 s each on 16 vCPUs (AMD EPYC, Intel Xeon).", "RPBE single point on a slab, with a search for lower electronic states, 2 runs (84 to 95 atoms): 21 to 65 s each on 16 vCPUs (AMD EPYC, Intel Xeon).", "rev-vdW-DF2 force constants of an adsorbate by finite differences in the DFT code, 2 runs (95 atoms): 320 to 484 s each on 16 vCPUs (AMD EPYC)."]}